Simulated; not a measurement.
{"formula": "Ag2AlF5", "space_group": "Cmcm", "property": "band gap", "method": {"name": "HSE06, without phonons or spin–orbit coupling, but for the values that name the coupling", "program": "dft", "known_error": "In our tests on 80 compounds of Cu or Ag, HSE06 missed the measured gap by 0.35 eV on average, and was usually too narrow."}, "notes": ["Coordinates of k are in the reciprocal axes of the conventional cell."], "caution": "The crystal's structure or ground state is in some doubt; see the notes after the results.", "structure": {"cell": {"a": 9.39, "b": 6.081, "c": 7.187}, "sites": [["Ag", "8g", 0.1494, 0.5308, 0.25], ["Al", "4a", 0, 0, 0], ["F", "4c", 0, 0.9416, 0.25], ["F", "8e", 0.1915, 0, 0], ["F", "8f", 0, 0.2896, 0.0396]], "relaxed_in": "r²SCAN", "starting_structure": "a calculated one, made by putting other elements into a structure from the Materials Project or the Crystallography Open Database and relaxing it with the learned potential PET-OMat"}, "values": {"band_gap_eV": 3.7, "gap_type": "indirect", "valence_top_at": "zone-boundary point k = (0.5, 0.5, 0)", "conduction_bottom_at": "Γ", "least_direct_gap_eV": 3.74, "least_direct_gap_at": "Γ", "band_gap_with_spin_orbit_eV": 3.65}, "ground_state": {"method": "r²SCAN", "program": "dft", "energy_above_hull_meV_per_atom": 33, "band_gap_eV": 2.15, "magnetic_order": "none"}, "notes_on_the_results": {"notes": ["The gap with spin–orbit coupling is HSE06's, less the 0.05 eV that the coupling takes from the gap in r²SCAN on this structure.", "The remaining notes are on the crystal's structure and ground state.", "The crystal's relaxation moved far from the starting structure.", "The crystal lies 33 meV per atom above another structure of this formula, one from Alexandria in space group Immm."]}, "run_times": {"this_property": ["HSE06 single point with band energies (16 atoms, 48 k-points, bands at 4 k-points): 18 s on 16 vCPUs (AMD EPYC).", "r²SCAN+SOC single point with band energies (16 atoms, 48 k-points, with a search for the band edges over many further k-points): 13 s on 16 vCPUs (AMD EPYC).", "Together these used 8.3 vCPU-minutes.", "Of these, the runs added for a study of the band edges with spin–orbit coupling (methods run: r²SCAN+SOC) used 3.5 vCPU-minutes.", "A calculation may also rest on runs that weren't added for it."]}}